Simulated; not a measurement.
{"formula": "NaRaSb", "space_group": "P-62m", "property": "refractive index and optical absorption", "method": {"name": "r²SCAN+rVV10 by independent particles, moved to HSE06's gap, without excitons, local fields, phonons or spin–orbit coupling", "program": "dft", "known_error": "In our tests on 54 crystals with direct gaps over 1.2 eV, it missed the refractive index measured below the gap by 3% on average, while Abbe numbers were about a quarter too high, and absorption near the edge was often only half the measured."}, "notes": ["If p, d or f levels of Sb form a band edge, spin–orbit coupling mixes them, which can brighten a weak or forbidden transition, though not one that parity forbids, and can shrink the spread between polarisations.", "The onsets share the error of HSE06's gap. In our tests on 150 semiconductors to which it gave 1 to 4 eV, HSE06 missed the measured gap by 0.3 eV on average, and was up to about 1 eV too narrow in ionic ones.", "The remaining notes are on the crystal's structure and ground state.", "Nearly all the compounds of Ra from which the hull is built are copies of like elements' compounds, so a missing competing phase is likelier than usual.", "Without spin–orbit coupling, a narrow gap in r²SCAN+rVV10 of a compound of Sb, Te, Hg or Tl can be too wide as well as too narrow."], "caution": "Some of these results are doubtful; see the notes after them.", "values": {"refractive_index_at_long_wavelengths": 2.95, "electronic_permittivity": 8.73, "refractive_index_at_589_nm": 3.79, "refractive_index_at_589_nm_by_polarisation": {"across c": 3.92, "along c": 3.52}, "birefringence_at_long_wavelengths": 0.033, "birefringence_at_589_nm": 0.394, "abbe_number": null, "onset_of_direct_absorption_at_1_per_μm_eV": 1.32, "onset_above_band_gap_eV": 0.09, "onset_of_direct_absorption_at_10_per_μm_eV": 2.02, "direct_absorption_at_589_nm_per_μm": 12, "efficiency_of_an_ideal_solar_cell_0.5_μm_thick_by_direct_absorption_percent": 29.7}, "structure": {"cell": {"a": 8.648, "c": 5.162}, "sites": [["Na", "3f", 0.24, 0, 0], ["Ra", "3g", 0.582, 0, 0.5], ["Sb", "1b", 0, 0, 0.5], ["Sb", "2c", "1/3", "2/3", 0]], "relaxed_in": "r²SCAN+rVV10", "starting_structure": "a guess, made by putting other elements into another crystal's structure, with its cell estimated from like compounds, by learned potentials and a fit to DFT's volumes"}, "ground_state": {"method": "r²SCAN+rVV10", "program": "dft", "energy_above_hull_meV_per_atom": 0, "magnetic_order": "none"}, "notes_on_the_results": {"notes": ["Every transition is moved up by 0.08 eV, which makes the least direct gap 1.23 eV, as in HSE06. That is also its band gap.", "The transition across r²SCAN+rVV10's least direct gap, at Γ, is weak: its Kane energy 2|p|²/m is 0.50 eV, as a mean over polarisations (0.00 across c and 1.5 along c). The first transition at that point whose mean Kane energy is 1 eV or more lies 0.04 eV higher.", "Some polarisation reaches 1 per μm at 1.27 eV, and at 1.56 eV all of them do, a spread of 0.29 eV. By axis, it is first reached at 1.56 eV across c and 1.27 eV along c.", "Up to 8 eV, the mean ε₂, smoothed by 0.1 eV, has a peak of 15 at 3.1 eV.", "Light of 589 nm lies above the direct gap, so the index there is the real part of a complex one, which we haven't tested and which can change fast with the wavelength. The mean index rises by 0.2032 from 656 to 486 nm, for an Abbe number of 13.8, which doesn't count, since the crystal absorbs at or near those wavelengths.", "Sunlight (AM1.5G) offers 38.6 mA/cm² above the band gap of 1.23 eV, of which a film 500 nm thick on a mirror, with no reflection at its front, absorbs 34.7. With only the radiative loss of a perfect absorber with that gap, a film's efficiency would be 29.7%.", "Spin–orbit coupling, which is left out, narrows the least direct gap by 0.14 eV, and may move the onsets by as much."]}, "run_times": {"this_property": ["HSE06 single point with band energies (9 atoms, 96 k-points, bands at 2 k-points): 1.8 min on 32 vCPUs (Intel Xeon).", "r²SCAN+rVV10 single point with independent-particle optics, 2 runs (9 atoms, 96 k-points): 88 s (1 k-point for the optics, 31 empty bands) and 19 min (72 empty bands, k·p interpolation between the k-points) on 4 vCPUs (Intel Xeon).", "Together these used 2.3 vCPU-hours."]}}